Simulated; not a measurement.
{"property": "how strain changes a hop's barrier", "host": "α-Al2O3", "formula": "Al2O3", "defect": "an interstitial Ge", "symbol": "Ge_i", "method": "Plane-wave PAW DFT, in a supercell of 190 sites with one k-point away from Γ, Gaussian smearing of 0.01 eV and no symmetry, at 0 K and without vibrations, dispersion or spin–orbit coupling. The starts are the lowest form and the highest saddle of the lowest path for long-range travel that a search with elastic bands had found in r²SCAN, without strain and with an older build. r²SCAN relaxed the atoms to 0.005 eV/Å without strain, and to 0.01 at each strain of the series. The saddle, to twice those forces, came from a minimum-mode search that tested its curvature and order once but not its ends, and was mostly followed by relaxations across that mode and our own Newton steps along it. HSE06 and PBEsol each moved the atoms again, without strain. Each method has its own lattice and elastic constants, and its cutoff's middle is 570 eV in r²SCAN, 510 eV in HSE06 and 510 eV in PBEsol. Each relaxed cell was searched for lower electronic states. A strained one starts from the unstrained structure and magnetic order, so another form may come lower under strain. Dipoles come from the stress less the perfect supercell's, averaged over the defect's own symmetry. Charged formation energies have Kumagai and Oba's correction, with r²SCAN's static permittivity and its slope in the strain. Their dipoles take the band edge's own slope, in place of the program's estimated offset. A barrier is a plain difference of energies.", "known_error": "This kind missed its check against measurements. The main methods missed five measured migration volumes, all small, by 93% of their mean size on average. Only one was in a host with a gap, germanium, where r²SCAN has the right sign but over twice the size. No saddle's anisotropy was checked. A migration volume can depend on the supercell's size, mostly in oxides and Ge. In r²SCAN a larger supercell changed 13 of 77 migration volumes by over 10% and 0.5 Å³, with a median of 19% among those. Ten of them were among the 32 in oxides, and two among the five in Ge.", "definitions": "Strain and stress are positive in tension. The conventional cell's a lies along x and its b in the plane of x and y, and tensors are listed as xx, yy, zz, yz, xz and xy. The elastic dipole is minus the formation energy's slope in the strain, with the atoms' chemical potentials fixed. The relaxation volume is that energy's slope in the pressure, where 1 Å³ is 6.24 meV/GPa. It's the crystal's change of volume at a fixed number of sites. An atom's listed neighbours are only its nearest, and may leave out bonds that are over about a tenth longer. A charged defect's values depend on where its electrons go, and have the Fermi level tied to the valence band's top unless they name the conduction band. Where a strain splits either edge, dipoles and slopes take its mean. The barrier is the saddle's energy over the lowest form's, which needn't lie beside it, and leaves out the defect's formation. The migration dipole is the saddle's less the mean over the lowest form's orientations, and a positive migration volume means that pressure raises the barrier. Under biaxial strain the crystal is a film on the named plane with a free face, and under uniaxial stress a bar along the named direction with free sides, both by linear elasticity. Slopes are for the printed orientation under each equivalent plane or direction. The series takes at each sign the one that lowers the energy most, as if the defect could turn, and does so for the form and the saddle separately, so it gives the easiest copy of this hop, which needn't be enough for long-range travel. The barrier's slopes hold only while a strain splits the lowest form's orientations by less than kT.", "notes": ["In its lowest form the added Ge has taken a site of Al, and the atom between the sites is the Al that it ousted.", "Another saddle on the path lay within 0.15 eV of this one, and could become the highest under strain.", "This charge needn't be the stable one at a given Fermi level.", "The series has no value for the saddle at a biaxial strain of -2%, since the search left this saddle."], "host_crystal": {"space_group": "R-3c", "a_b_c_Å": {"r²SCAN": [4.759, 4.759, 12.996], "HSE06": [4.753, 4.753, 12.98], "PBEsol": [4.774, 4.774, 13.014]}, "volume_per_atom_Å3": {"r²SCAN": 8.5, "HSE06": 8.46, "PBEsol": 8.56}, "bulk_modulus_GPa": {"r²SCAN": 255, "HSE06": 258, "PBEsol": 242}, "elastic_constants_in_r²SCAN_GPa": {"C11": 499, "C12": 162, "C13": 119, "C14": 22, "C24": -22, "C33": 503, "C44": 150, "C56": 22, "C66": 168}, "band_gap_eV": {"r²SCAN": 7.15, "HSE06": 8.17, "PBEsol": 6.04}, "gap_under_pressure_meV_per_GPa": {"r²SCAN": 49.6, "HSE06": 51.3, "PBEsol": 49.4}}, "lowest_form": {"charge": 4, "net_spin_μB": 0, "structure_in_r²SCAN": {"point_group_within_0.1_Å": "1", "in_words": "One Ge has 5 O at 1.79 to 1.94 Å and 1 O at 2.11 Å, and lies on a site of Al, which in the perfect crystal has 6 neighbours at a mean 1.91 Å. One Al lies between the sites, with 6 O at 1.83 to 1.88 Å and 2 Al at 2.31 to 2.32 Å. The host's other largest moves are Al by 0.39 Å and Al by 0.39 Å.", "nearest_atoms_Å": ["Ge -1.24 -0.71 0.12", "Al 1.24 0.71 -0.12", "O -2.06 -2.07 0.96", "O -1.87 0.80 0.93", "O 1.95 2.03 -1.19", "O 2.73 0.73 0.95", "O 0.43 1.99 0.94", "O 2.01 -0.60 -1.18", "O -0.31 0.67 -1.18", "O 0.48 -0.64 0.93", "O -2.58 -0.67 -1.20", "O -0.42 -1.89 -1.19", "Al 1.24 0.69 -2.44", "Al 1.23 0.72 2.20"]}, "Bader_charges_and_volumes_in_r²SCAN": "Ge +2.55 e and 6.1 Å³; Al +2.58 e and 2.8 Å³; the perfect host's Al +2.60 e and 3.1 Å³; the perfect host's O -1.73 e and 12.1 Å³", "elastic_dipole_eV": {"r²SCAN": [10.3, 9.8, 62.1, -0.3, 0.0, 0.8], "HSE06": [9.7, 9.3, 61.2, -0.3, 0.0, 0.8], "PBEsol": [10.4, 10.0, 61.0, -0.3, 0.0, 0.8]}, "relaxation_volume_Å3": {"r²SCAN": 17.9, "HSE06": 17.4, "PBEsol": 18.8}, "relaxation_volume_with_the_Fermi_level_at_the_conduction_band_Å3": {"r²SCAN": 49.7, "HSE06": 50.2, "PBEsol": 50.5}}, "saddle": {"charge": 4, "net_spin_μB": 0, "structure_in_r²SCAN": {"point_group_within_0.1_Å": "1", "in_words": "One Ge lies between the sites, with 3 O at 1.69 to 1.74 Å. One Al lies between the sites, with 6 O at 1.81 to 1.95 Å, 1 Al at 2.33 Å and 1 Ge at 2.54 Å. One Al lies between the sites, with 5 O at 1.76 to 1.96 Å and 1 Al at 2.44 Å. A site of Al, which in the perfect crystal has 6 neighbours at a mean 1.91 Å, is empty, with 6 O at 1.73 to 2.21 Å from its middle. A site of Al, which in the perfect crystal has 6 neighbours at a mean 1.91 Å, is empty, with 1 O at 1.66 Å and 5 O at 1.91 to 2.25 Å from its middle. The host's other largest moves are O by 0.38 Å and Al by 0.34 Å.", "nearest_atoms_Å": ["Al -0.09 1.38 -2.10", "Ge 0.32 0.44 0.22", "Al -0.11 -1.62 1.89", "O 1.41 -1.26 0.98", "O 0.75 -0.08 -1.33", "O -0.90 -0.10 1.27", "O 1.50 1.30 1.16", "O -1.58 1.29 -1.08", "O -1.00 -2.93 1.13", "O 0.85 2.63 -1.17", "O -0.79 2.64 -3.23", "O 0.67 -2.78 3.12", "O -0.86 0.02 -3.24", "O 1.48 1.26 -3.27", "O -1.59 -1.45 3.17", "O -0.77 2.46 1.22", "O -1.53 -1.44 -1.19", "O 0.72 -2.79 -1.22", "Al -0.06 1.26 -4.43", "Al -0.07 -1.46 4.33"]}, "Bader_charges_and_volumes_in_r²SCAN": "Ge +2.47 e and 6.8 Å³; Al +2.58 e and 2.8 Å³; Al +2.59 e and 3.0 Å³", "elastic_dipole_eV": {"r²SCAN": [13.4, 19.0, 82.9, -3.3, -5.3, 3.0], "HSE06": [13.0, 18.4, 82.2, -3.3, -5.2, 3.2], "PBEsol": [14.0, 18.1, 80.1, -3.1, -4.2, 3.2]}, "relaxation_volume_Å3": {"r²SCAN": 25.0, "HSE06": 24.5, "PBEsol": 25.8}, "relaxation_volume_with_the_Fermi_level_at_the_conduction_band_Å3": {"r²SCAN": 56.8, "HSE06": 57.4, "PBEsol": 57.5}}, "hop": {"largest_moves_between_its_ends": "Ge by (-0.6, 1.1, -0.2) Å", "barrier_eV": {"r²SCAN": 3.58, "HSE06": 3.56, "PBEsol": 3.42}, "migration_dipole_eV": {"r²SCAN": [3.6, 9.2, 21.0, -3.3, -5.3, 3.0], "HSE06": [3.8, 9.1, 21.3, -3.3, -5.2, 3.2], "PBEsol": [4.1, 8.1, 19.3, -3.1, -4.2, 3.2]}, "migration_volume_Å3": {"r²SCAN": 7.3, "HSE06": 7.3, "PBEsol": 7.2}, "slopes_of_the_barrier": {"meV_per_%_of_biaxial_strain": {"(0 0 1)": {"r²SCAN": -29, "HSE06": -26, "PBEsol": -25}}, "meV_per_%_of_strain_under_uniaxial_stress": {"[1 0 0]": {"r²SCAN": 20, "HSE06": 20, "PBEsol": 12}, "[0 1 0]": {"r²SCAN": 17, "HSE06": 20, "PBEsol": 23}, "[1 1 0]": {"r²SCAN": -68, "HSE06": -67, "PBEsol": -61}}}, "classical_rates_with_an_assumed_prefactor_of_1e13_per_s": {"at_400_°C": {"log10_of_hops_per_s": {"r²SCAN": -13.8, "HSE06": -13.7, "PBEsol": -12.6}, "factor_at_1_GPa_of_pressure": {"r²SCAN": 0.46, "HSE06": 0.45, "PBEsol": 0.46}, "range_of_the_methods_in_decades": 1.2}, "at_1000_°C": {"log10_of_hops_per_s": {"r²SCAN": -1.2, "HSE06": -1.1, "PBEsol": -0.5}, "factor_at_1_GPa_of_pressure": {"r²SCAN": 0.66, "HSE06": 0.66, "PBEsol": 0.66}, "range_of_the_methods_in_decades": 0.6}}}, "agreement_of_the_methods": "Each of the defect's volumes and slopes has 3 methods. Of the 9 that aren't close to zero, they agree on every sign, and their range is a median 8% of the largest size.", "series_in_r²SCAN": {"hydrostatic_pressure": {"volume_change_%": [-1.5, 0.0, 1.5], "pressure_GPa": [3.96, 0.0, -3.71], "lowest_form": {"mean_distance_from_Ge_to_its_5_nearest_O_Å": [1.864, 1.871, 1.878]}, "saddle": {"mean_distance_from_Ge_to_its_3_nearest_O_Å": [1.703, 1.708, 1.713]}, "barrier_eV": [3.749, 3.576, 3.401]}, "biaxial_strain_on_(0 0 1)": {"strain_%": [-2.0, -1.0, 0.0, 1.0, 2.0], "stress_GPa": [-12.97, -6.27, 0.0, 5.85, 11.31], "volume_change_per_unit_strain": 1.53, "lowest_form": {"mean_distance_from_Ge_to_its_5_nearest_O_Å": [1.856, 1.863, 1.871, 1.879, 1.887]}, "saddle": {"mean_distance_from_Ge_to_its_3_nearest_O_Å": [null, 1.711, 1.708, 1.71, 1.713]}, "barrier_eV": [null, 3.586, 3.576, 3.529, 3.449]}, "uniaxial_stress_along_[1 0 0]_unless_another_is_named": {"strain_%": [-1.0, 0.0, 1.0], "stress_GPa": [-4.31, 0.0, 4.23], "volume_change_per_unit_strain": 0.54, "lowest_form": {"direction": ["[0 1 0]", null, "[1 1 0]"], "mean_distance_from_Ge_to_its_5_nearest_O_Å": [1.867, 1.871, 1.872]}, "saddle": {"direction": ["[1 0 0]", null, "[1 1 0]"], "mean_distance_from_Ge_to_its_3_nearest_O_Å": [1.72, 1.708, 1.708]}, "barrier_eV": [3.534, 3.576, 3.51]}}, "run_times": ["r²SCAN relaxation and search for lower states of the perfect supercell, in the DFT code (190 atoms): 118 s on 8 vCPUs (AMD EPYC).", "r²SCAN relaxation and search for lower states, in the DFT code (191 atoms): 105 s on 8 vCPUs (AMD EPYC).", "r²SCAN relaxations and searches for lower states under strain of the perfect supercell, in the DFT code, 5 runs (190 atoms): 191 to 291 s each on 8 vCPUs (AMD EPYC).", "r²SCAN relaxations and searches for lower states under strain, in the DFT code (191 atoms): 1,014 s on 8 vCPUs (AMD EPYC).", "r²SCAN saddle search and search for lower states, in the DFT code (191 atoms): 712 s on 8 vCPUs (AMD EPYC).", "r²SCAN saddle searches and searches for lower states under strain, in the DFT code (191 atoms): 1,330 s on 8 vCPUs (AMD EPYC).", "HSE06 relaxation and search for lower states of the perfect supercell, in the DFT code (190 atoms): 35 s on one H200.", "HSE06 relaxation and search for lower states, in the DFT code (191 atoms): 30 s on one H100.", "HSE06 saddle search and search for lower states, in the DFT code (191 atoms): 27 s on one H200.", "PBEsol relaxation and search for lower states of the perfect supercell, in the DFT code (190 atoms): 55 s on 8 vCPUs (AMD EPYC).", "PBEsol relaxation and search for lower states, in the DFT code (191 atoms): 76 s on 8 vCPUs (AMD EPYC).", "PBEsol saddle search and search for lower states, in the DFT code (191 atoms): 111 s on 8 vCPUs (AMD EPYC)."]}